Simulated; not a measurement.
{"formula": "La3Pt4Zn4", "space_group": "Immm", "property": "Bader charges", "method": {"name": "r²SCAN, with Bader's analysis of the density", "program": "our DFT code", "known_error": "In our tests on over 100 crystals, our DFT code's and VASP's mean charges of an element differed by 0.01 e in the median, and by about 0.3 e at most, in perchlorates, where our DFT code's match a calculation with all the electrons."}, "notes": ["Sites are numbered by element in the order of the structure's list, and are given only where an element's atoms differ by 0.05 e or more.", "A Bader charge is not an oxidation state: in a salt it's usually smaller, and in an alloy it also counts how the atoms share the space.", "Our own script averages the atoms' charges, and gives any maximum of the density on a bond between two like atoms of a non-metal or metalloid to those atoms.", "Electrons between the atoms, as in an electride, count as an atom's unless the density has a maximum there.", "The values leave out spin–orbit coupling."], "values": {"mean_charges_e": {"La": 1.58, "Pt": -1.39, "Zn": 0.2}, "charges_of_unlike_sites_e": {"La1": 1.64, "La2": 1.55, "Pt1": -1.43, "Pt2": -1.35}, "mean_basin_volumes_Å3": {"La": 20.7, "Pt": 25.9, "Zn": 14.7}}, "structure": {"cell": {"a": 4.139, "b": 7.504, "c": 14.458}, "sites": [["La", "2a", 0, 0, 0], ["La", "4j", 0.5, 0, 0.3727], ["Pt", "4h", 0, 0.2034, 0.5], ["Pt", "4i", 0, 0, 0.2183], ["Zn", "8l", 0, 0.3079, 0.326]], "relaxed_in": "r²SCAN", "starting_structure": "a calculated one from the Materials Project"}, "ground_state": {"method": "r²SCAN", "program": "our DFT code", "energy_above_hull_meV_per_atom": 0, "magnetic_order": "none"}, "run_times": {"this_property": ["Our DFT code, r²SCAN single point with Bader charges (11 atoms, 432 k-points): 28 s on 4 vCPUs (AMD EPYC)."]}}